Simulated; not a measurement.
{"formula": "Cs2Sb", "space_group": "Pnma", "property": "the gap in a hybrid made for molecules, with unscreened exchange at long range", "method": {"name": "a long-range corrected hybrid, starting from the crystal as relaxed in r²SCAN+rVV10", "program": "dft", "settings": {"hybrid": "LC-wPBE"}, "run_in": "LC-ωPBE", "as_run": ["The DFT code calculated the crystal as relaxed in r²SCAN+rVV10, with no atom moved, in LC-ωPBE, which has no exact exchange at short range and 100% at long range, on PBE."], "in_general": "CAM-B3LYP (Yanai et al., 2004) and LC-ωPBE (Vydrov and Scuseria, 2006) lack a crystal's screening. Spin–orbit coupling and zero-point motion are left out. Allowing for those, in our tests CAM-B3LYP's gaps were 1 to 3 eV too wide in semiconductors and main-group oxides, and LC-ωPBE's 4 to 5, reaching 5 and 7 with partly filled d shells. CAM-B3LYP was within about 1 eV in alkali halides and alkaline-earth fluorides. The DFT code gives the levels and the moments. Our own scripts find the band edges, taking levels between the k-mesh's points from a like hybrid of shorter range."}, "notes": ["The DFT code calculated the crystal as relaxed in r²SCAN+rVV10, with no atom moved, in LC-ωPBE, which has no exact exchange at short range and 100% at long range, on PBE."], "values": {"band_gap_by_LC-ωPBE_in_eV": 5.0}, "structure": {"cell": {"a": 16.051, "b": 6.346, "c": 11.129}, "sites": [["Cs", "4c", 0.0048, 0.25, 0.1727], ["Cs", "4c", 0.207, 0.25, 0.9123], ["Cs", "4c", 0.255, 0.25, 0.245], ["Cs", "4c", 0.4416, 0.25, 0.918], ["Sb", "4c", 0.1665, 0.25, 0.569], ["Sb", "4c", 0.347, 0.25, 0.5959]], "relaxed_in": "r²SCAN+rVV10", "starting_structure": "a measured one from the Crystallography Open Database"}, "notes_on_the_results": {"notes": ["Band gap (LC-ωPBE): 5.00 eV, indirect, from a point near k = (0.37, 0.26, 0) to Γ. At their nearest, the two edges' k-points lie 0.30 Å⁻¹ apart. The least direct gap is 5.08 eV, at Γ. r²SCAN+rVV10's own gap is 0.59 eV, and its least direct gap is 0.70 eV. Here k is in the reciprocal axes of the conventional cell."]}, "run_times": {"this_calculation": ["LC-ωPBE single point (24 atoms, 4 k-points): 81 s on 32 vCPUs (AMD EPYC).", "The DFT code, double-range-separated hybrid single point with band energies (24 atoms, 4 k-points, bands at 7 k-points): 4.2 min on 32 vCPUs (AMD EPYC).", "Together these used 3.0 vCPU-hours."]}}